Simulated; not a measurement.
{"film": "amorphous In–Ga–Zn oxide (In:Ga:Zn = 3:1:2)", "defect": "one added H", "method": "Plane-wave PAW DFT in VASP 6.6.1, with the potentials In_d, Ga_d_GW, Zn, O and H, at 450 eV, in a periodic amorphous cell of about 72 metal atoms, made self-consistent at the one k-point (¼, ¼, ¼). Each run begins with a rough one in PBEsol, which in a charged cell gives a BRMIX warning, as it starts from neutral atoms. Every run is a single point at a structure that r²SCAN relaxed in our DFT code, in a cell that a learned potential had quenched. A defect's structure is a minimum from a search about one site. It needn't be the lowest there, nor its charge the stable one. The cell has one defect for about 100 O, and a uniform background cancels any charge. Its O are matched to the perfect film's by the least movement, which also names any vacant site, and a distance from the defect is from the nearest of that site and its H. The O K edge is the absorption of X-rays by one O's 1s electron, in the dipole approximation, as the mean of three polarisations. The cell is made self-consistent, without spin, with a whole 1s electron or half of one taken from that O and from the cell, in the meta-GGA r²SCAN or LAK. With that density held, the empty levels are found at four special k-points. A line's energy is its level, plus the cost in total energy of the whole hole in the same functional, plus one constant for each method, which puts crystalline ZnO's highest peak at 537.6 eV, the median of seven published spectra, which span 1.1 eV. Lines are Gaussians, 1 eV wide at half height, and there are no vibrations or excitations of a second electron. Everything is for 528 to 548 eV. The edge is where the cross-section first reaches 0.25 Mb, the mean energy is weighted by it, and a peak is a maximum that stands out by 3% of the highest. An initial-state shift is the depth of r²SCAN's 1s level with no hole, less the mean in the perfect cell. For that, the levels of the half of the atoms that lie furthest from the defect are aligned with the perfect cell's. The O is the hydroxyl's, or at a vacancy the one within 4 Å whose level the vacancy changes most, up or down. It's compared with the O at the same site of the perfect film. A film's spectrum would be the mean over all its O. The initial-state shifts aren't corrected for the charged defect's periodic images or background. In, Ga and Zn count as bonded to O within 2.65, 2.35 and 2.5 Å, and to H within 2.45, 2.2 and 2.25, and H to O within 1.3.", "film's_making": "The film is modelled by 7 cubic, periodic and stoichiometric cells of 168 atoms, with no surface and no hydrogen of their own. A learned potential cooled each from a melt, at 10 K/ps from 1,900 to 700 K, at no pressure. 1 more of this film's cells was dropped for beginning to crystallise. r²SCAN relaxed the cells to zero pressure, though a cube keeps a shear stress of about 1 GPa, and aged them: it put a vacancy (neutral, and +2) or a proton at each O, or a hydride beside each metal atom, relaxed, undid that and relaxed again, and kept any form that was over 0.04 eV lower with no O–O or metal–metal bond. A wider search can still find lower ones. A sputtered or ALD film isn't made so, and its structure may differ.", "known_errors": "At three sites in r²SCAN with a whole hole, a 3×3×3 mesh in place of the four k-points changed the cross-section by 1% on average, and moved the edge and peaks by at most 0.1 eV, though a faint peak can come or go. No larger cell was tried, and no second code has repeated a spectrum.", "lab_check": "Six measured peaks of crystalline β-Ga₂O₃, In₂O₃ and Mg(OH)₂ were compared with our nearest ones. On the scale that we had fixed beforehand, from the highest peaks of ZnO and MgO, r²SCAN's with a whole hole were 1.0 eV off on average, or 30% of the peaks' spacing, which misses our bar of 15%. That matched different peaks of MgO, so after seeing the spectra we set the scale here on ZnO alone. On it the miss is 0.5 eV (15%) with a whole hole in either functional, which is no fresh test. Half a hole does as well on the oxides, but gives no separate first peak in the hydroxide. The heights weren't checked, and we found no measured spectrum of a film like these or of a defect.", "series": "O K edges: added H atoms in amorphous In–Ga–Zn oxide (In:Ga:Zn = 3:1:2)", "cell": {"name": "cell 1, site 154", "atoms_with_no_defect": "In36 Ga12 Zn24 O96", "side_Å": 12.97, "film's_density_g/cm³": 6.19}, "charge": "+1", "hydrogen_is": "a hydroxyl", "atoms_within_4_Å_of_the_defect_or_described_below,_by_their_numbers_in_this_cell,_xyz_in_Å": "H 168: 0.00 0.00 0.00; O 105: 0.67 -0.14 -0.79; O 109: -0.94 0.40 1.03; Zn 68: 2.31 -0.04 0.26; Zn 50: -2.33 0.16 -0.33; In 24: -0.16 2.37 0.96; In 4: 0.10 -1.97 -1.72; O 166: -0.74 2.44 -1.03; O 128: 1.90 1.69 1.06; O 158: -1.89 -1.78 -0.94; In 7: 0.35 1.43 -2.44; Zn 59: -1.38 -0.61 2.59; O 83: 0.06 -3.08 0.41; Ga 43: -1.83 -2.91 0.52; O 133: 0.32 -0.44 -3.44; O 154: 2.84 -1.61 1.28; Zn 52: 1.21 -2.70 2.01; O 106: 2.23 2.21 -1.95; O 161: 0.07 -1.77 3.38; O 73: -3.22 0.61 -2.01; O 112: 1.98 -2.89 -1.69; Ga 45: 2.56 2.94 -0.24; O 89: 3.89 0.22 -0.89", "O": "atom 105", "is": "a hydroxyl's O", "neighbours_(and_how_many_O_each_metal_has)": "Zn at 1.94 Å (4 O), In at 2.13 Å (6 O), In at 2.31 Å (5 O); H at 1.046 Å", "from_the_defect_Å": 1.05, "in_the_perfect_film": "Zn at 1.89 Å (4 O), In at 2.06 Å (6 O), In at 2.11 Å (5 O)", "moved_from_there_Å": 0.43, "initial-state_shift_in_r²SCAN_eV": 0.62, "of_which_the_change_from_the_perfect_film_eV": 1.17, "absorption_in_the_perfect_film": {"cross-section_in_Mb_at_every_0.5_eV_from_528_eV": {"r²SCAN, whole hole": "0.00 0.00 0.00 0.00 0.02 0.07 0.16 0.31 0.46 0.57 0.61 0.67 0.71 0.65 0.55 0.51 0.61 0.77 0.90 0.94 0.88 0.78 0.70 0.68 0.65 0.61 0.53 0.45 0.42 0.38 0.36 0.37 0.37 0.36 0.33 0.31 0.29 0.28 0.30 0.32 0.37", "r²SCAN, half a hole": "0.00 0.00 0.01 0.02 0.06 0.13 0.24 0.36 0.47 0.54 0.63 0.72 0.74 0.67 0.55 0.53 0.62 0.78 0.97 1.04 1.00 0.92 0.91 0.89 0.87 0.81 0.70 0.63 0.53 0.46 0.46 0.47 0.45 0.41 0.39 0.35 0.33 0.33 0.34 0.39 0.42", "LAK, whole hole": "0.00 0.00 0.00 0.01 0.03 0.08 0.17 0.31 0.45 0.54 0.57 0.66 0.71 0.64 0.54 0.50 0.61 0.77 0.88 0.89 0.83 0.74 0.67 0.65 0.62 0.60 0.52 0.44 0.41 0.38 0.36 0.36 0.36 0.34 0.32 0.30 0.28 0.28 0.30 0.33 0.38"}, "peaks_in_eV_(and_Mb)": {"r²SCAN, whole hole": "533.9 (0.71), 537.4 (0.94)", "r²SCAN, half a hole": "533.8 (0.74), 537.5 (1.04)", "LAK, whole hole": "533.9 (0.71), 537.3 (0.90)"}, "edge_eV": {"r²SCAN, whole hole": 531.32, "r²SCAN, half a hole": 531.05, "LAK, whole hole": 531.29}, "mean_energy_eV": {"r²SCAN, whole hole": 538.52, "r²SCAN, half a hole": 538.72, "LAK, whole hole": 538.52}}, "absorption_with_the_defect": {"cross-section_in_Mb_at_every_0.5_eV_from_528_eV": {"r²SCAN, whole hole": "0.00 0.00 0.00 0.00 0.00 0.00 0.00 0.01 0.02 0.07 0.16 0.29 0.44 0.60 0.71 0.74 0.70 0.66 0.63 0.65 0.76 0.97 1.29 1.62 1.69 1.31 0.83 0.61 0.56 0.49 0.43 0.41 0.38 0.40 0.39 0.35 0.32 0.33 0.32 0.29 0.28", "r²SCAN, half a hole": "0.00 0.00 0.00 0.00 0.00 0.00 0.01 0.02 0.06 0.11 0.20 0.29 0.40 0.53 0.62 0.64 0.65 0.66 0.62 0.64 0.74 0.84 0.92 1.07 1.30 1.45 1.40 1.24 1.06 0.95 0.82 0.62 0.54 0.54 0.54 0.49 0.47 0.44 0.39 0.35 0.34", "LAK, whole hole": "0.00 0.00 0.00 0.00 0.00 0.00 0.00 0.01 0.02 0.07 0.15 0.28 0.42 0.56 0.69 0.76 0.73 0.67 0.61 0.61 0.72 0.95 1.26 1.60 1.68 1.30 0.83 0.59 0.54 0.48 0.42 0.40 0.38 0.40 0.40 0.35 0.32 0.32 0.32 0.29 0.28"}, "peaks_in_eV_(and_Mb)": {"r²SCAN, whole hole": "535.3 (0.75), 539.8 (1.72)", "r²SCAN, half a hole": "536.3 (0.67), 540.6 (1.46)", "LAK, whole hole": "535.5 (0.76), 539.8 (1.70)"}, "edge_eV": {"r²SCAN, whole hole": 533.36, "r²SCAN, half a hole": 533.28, "LAK, whole hole": 533.4}, "mean_energy_eV": {"r²SCAN, whole hole": 539.7, "r²SCAN, half a hole": 540.31, "LAK, whole hole": 539.73}}, "change_from_the_perfect_film_eV": {"edge": {"r²SCAN, whole hole": 2.04, "r²SCAN, half a hole": 2.23, "LAK, whole hole": 2.11}, "mean energy": {"r²SCAN, whole hole": 1.18, "r²SCAN, half a hole": 1.59, "LAK, whole hole": 1.21}}, "run_times": ["r²SCAN ground state, with core levels and field gradients, in VASP, 2 runs (168 to 169 atoms): 529 to 979 s each on 16 vCPUs (AMD EPYC, Intel Xeon).", "r²SCAN single point with a core hole, and its absorption at that density, in VASP, 2 runs (168 to 169 atoms): 1,544 to 1,888 s each on 16 vCPUs (AMD EPYC, Intel Xeon).", "r²SCAN single point with half a core hole, and its absorption at that density, in VASP, 2 runs (168 to 169 atoms): 1,921 to 2,482 s each on 16 vCPUs (AMD EPYC).", "LAK single point with a core hole, and its absorption at that density, in VASP, 2 runs (168 to 169 atoms): 1,751 to 2,658 s each on 16 vCPUs (AMD EPYC, Intel Xeon).", "LAK ground state, with core levels and field gradients, in VASP, 2 runs (168 to 169 atoms): 777 to 781 s each on 16 vCPUs (AMD EPYC)."]}